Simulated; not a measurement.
{"formula": "Ti2AlN", "space_group": "P6_3/mmc", "property": "cell", "units": {"volume": "Å³ per atom", "a": "Å", "c": "Å"}, "notes": ["A calculated cell leaves out zero-point and thermal expansion, unless its method names them.", "The starting structure is a calculated one from the Materials Project, with 8 atoms in the primitive cell.", "A method without structure_from relaxed the crystal itself. Its time sums all of its runs on this crystal, with any search of magnetic orders. A method with structure_from starts from that ground state, whose runs its time leaves out, and so does one with relaxed_again_from, which then relaxes the crystal by its own method. Runs on elements and free atoms, which many crystals share, are mostly left out too. Machines differ, so like runs' times can differ severalfold. K-points are counted before symmetry."], "calculated": {"the local density approximation": [{"method": "LDA", "program": "our DFT code", "values": {"volume": 12.56, "a": 2.941, "c": 13.411}, "vCPU_hours": 0.099, "longest_run": "Our DFT code, LDA single point with band energies (8 atoms, 507 k-points, bands at 174 k-points): 20 s on 4 vCPUs (Intel Xeon)"}], "GGAs": [{"method": "AM05", "program": "VASP 6.6.1", "values": {"volume": 12.84, "a": 2.959, "c": 13.548}}, {"method": "BLYP", "program": "our DFT code", "values": {"volume": 13.66, "a": 3.037, "c": 13.683}, "vCPU_hours": 0.11, "longest_run": "Our DFT code, BLYP relaxation (8 atoms, 1,024 k-points, 4 steps): 22 s on 4 vCPUs (Intel Xeon)"}, {"method": "PBE", "program": "our DFT code", "values": {"volume": 13.23, "a": 2.993, "c": 13.639}, "vCPU_hours": 0.097, "longest_run": "Our DFT code, PBE single point with band energies (8 atoms, 507 k-points, bands at 174 k-points): 18 s on 4 vCPUs (Intel Xeon)"}, {"method": "PBEsol", "program": "our DFT code", "values": {"volume": 12.86, "a": 2.963, "c": 13.533}, "vCPU_hours": 0.094, "longest_run": "Our DFT code, PBEsol relaxation (8 atoms, 441 k-points, 6 steps): 18 s on 4 vCPUs (Intel Xeon)"}, {"method": "revPBE", "program": "our DFT code", "values": {"volume": 13.42, "a": 3.007, "c": 13.712}, "vCPU_hours": 0.094, "longest_run": "Our DFT code, revPBE relaxation (8 atoms, 441 k-points, 6 steps): 18 s on 4 vCPUs (Intel Xeon)"}, {"method": "RPBE", "program": "our DFT code", "values": {"volume": 13.5, "a": 3.013, "c": 13.737}, "vCPU_hours": 0.094, "longest_run": "Our DFT code, RPBE relaxation (8 atoms, 441 k-points, 6 steps): 19 s on 4 vCPUs (Intel Xeon)"}, {"method": "PBEsol, at 300 K with vibrations, on the crystal relaxed again in that", "program": "Our DFT code; the learned potential PET-OMAD; the learned potential PET-MAD; the learned potential PET-OMat", "relaxed_again_from": "r²SCAN", "calculation": "quasi-harmonic phonons", "notes": ["Learned potentials only chose its wavevectors and screened its stability."], "values": {"volume": 13.0}, "details": {"volume": "and 12.86 without them"}, "vCPU_hours": 1.8, "longest_run": "Our DFT code, PBEsol single point (32 atoms, 72 k-points): 31 s on 16 vCPUs (AMD EPYC)"}], "GGAs with dispersion forces": [{"method": "BEEF-vdW", "program": "VASP 6.6.1", "values": {"volume": 13.21, "a": 2.991, "c": 13.645}}, {"method": "optB86b-vdW", "program": "VASP 6.6.1", "values": {"volume": 13.04, "a": 2.978, "c": 13.579}}, {"method": "optB88-vdW", "program": "VASP 6.6.1", "values": {"volume": 13.18, "a": 2.993, "c": 13.591}}, {"method": "PBE+D3", "program": "our DFT code", "values": {"volume": 12.75, "a": 2.957, "c": 13.474}, "vCPU_hours": 0.093, "longest_run": "Our DFT code, PBE+D3 single point with band energies (8 atoms, 507 k-points, bands at 174 k-points): 21 s on 4 vCPUs (Intel Xeon)"}, {"method": "rev-vdW-DF2", "program": "VASP 6.6.1", "values": {"volume": 13.05, "a": 2.98, "c": 13.578}}, {"method": "revPBE+D3", "program": "our DFT code", "values": {"volume": 12.52, "a": 2.936, "c": 13.412}, "vCPU_hours": 0.12, "longest_run": "Our DFT code, revPBE+D3 relaxation (8 atoms, 1,156 k-points, 4 steps): 20 s on 4 vCPUs (Intel Xeon)"}, {"method": "rVV10", "program": "VASP 6.6.1", "values": {"volume": 13.33, "a": 3.002, "c": 13.663}}, {"method": "vdW-DF-cx", "program": "VASP 6.6.1", "values": {"volume": 12.95, "a": 2.969, "c": 13.567}}, {"method": "vdW-DF2", "program": "VASP 6.6.1", "values": {"volume": 13.78, "a": 3.043, "c": 13.742}}, {"method": "vdW-DF3-opt2", "program": "VASP 6.6.1", "values": {"volume": 13.01, "a": 2.977, "c": 13.562}}], "meta-GGAs": [{"method": "LAK", "program": "VASP 6.6.1", "values": {"volume": 13.29, "a": 2.993, "c": 13.705}}, {"method": "MS2", "program": "VASP 6.6.1", "values": {"volume": 13.01, "a": 2.976, "c": 13.573}}, {"method": "OFR2", "program": "VASP 6.6.1", "values": {"volume": 12.92, "a": 2.966, "c": 13.563}}, {"method": "revTPSS", "program": "VASP 6.6.1", "values": {"volume": 13.01, "a": 2.973, "c": 13.595}}, {"method": "r²SCAN", "program": "our DFT code", "values": {"volume": 13.06, "a": 2.976, "c": 13.622}, "vCPU_hours": 0.14, "longest_run": "Our DFT code, r²SCAN relaxation (8 atoms, 441 k-points, 6 steps): 20 s on 4 vCPUs (Intel Xeon)"}, {"method": "r²SCAN", "program": "VASP 6.6.1", "values": {"volume": 13.06, "a": 2.976, "c": 13.618}}, {"method": "r²SCAN+D3", "program": "our DFT code", "values": {"volume": 12.85, "a": 2.96, "c": 13.549}, "vCPU_hours": 0.14, "longest_run": "Our DFT code, r²SCAN+D3 relaxation (8 atoms, 441 k-points, 6 steps): 17 s on 4 vCPUs (Intel Xeon)"}, {"method": "r²SCAN+D4", "program": "our DFT code", "values": {"volume": 12.96, "a": 2.969, "c": 13.582}, "vCPU_hours": 0.15, "longest_run": "Our DFT code, r²SCAN+D4 relaxation (8 atoms, 441 k-points, 6 steps): 20 s on 4 vCPUs (Intel Xeon)"}, {"method": "r²SCAN+rVV10", "program": "our DFT code", "values": {"volume": 12.99, "a": 2.97, "c": 13.601}, "vCPU_hours": 0.16, "longest_run": "Our DFT code, r²SCAN+rVV10 single point (8 atoms, 1,156 k-points): 19 s on 4 vCPUs (Intel Xeon)"}, {"method": "SCAN", "program": "VASP 6.6.1", "values": {"volume": 13.0, "a": 2.974, "c": 13.574}}, {"method": "r²SCAN, at 300 K with vibrations", "program": "Our DFT code; the learned potential PET-OMAD; the learned potential PET-MAD; the learned potential PET-OMat", "structure_from": "r²SCAN", "calculation": "quasi-harmonic phonons", "notes": ["Learned potentials only chose its wavevectors and screened its stability."], "values": {"volume": 13.2}, "details": {"volume": "and 13.06 without them"}, "vCPU_hours": 2.8, "longest_run": "Our DFT code, r²SCAN single point (32 atoms, 72 k-points): 84 s on 16 vCPUs (Intel Xeon)"}], "hybrid functionals": [{"method": "B3LYP", "program": "our DFT code", "values": {"volume": 13.19, "a": 2.994, "c": 13.598}, "vCPU_hours": 1.7, "longest_run": "Our DFT code, B3LYP relaxation (8 atoms, 162 k-points, 4 steps): 84 s on 16 vCPUs (AMD EPYC)"}, {"method": "HSE06", "program": "our DFT code", "values": {"volume": 12.88, "a": 2.961, "c": 13.566}, "vCPU_hours": 1.2, "longest_run": "Our DFT code, HSE06 single point (8 atoms, 162 k-points): 63 s on 16 vCPUs (AMD EPYC)"}, {"method": "HSE06+D3", "program": "our DFT code", "values": {"volume": 12.32, "a": 2.919, "c": 13.36}, "vCPU_hours": 1.3, "longest_run": "Our DFT code, HSE06+D3 relaxation (8 atoms, 162 k-points, 6 steps): 1.8 min on 16 vCPUs (AMD EPYC)"}, {"method": "HSEsol", "program": "our DFT code", "values": {"volume": 12.64, "a": 2.942, "c": 13.49}, "vCPU_hours": 1.3, "longest_run": "Our DFT code, HSEsol relaxation (8 atoms, 162 k-points, 5 steps): 59 s on 16 vCPUs (AMD EPYC)"}, {"method": "PBE0", "program": "our DFT code", "values": {"volume": 12.85, "a": 2.96, "c": 13.553}, "vCPU_hours": 1.7, "longest_run": "Our DFT code, PBE0 relaxation (8 atoms, 162 k-points, 5 steps): 1.9 min on 16 vCPUs (Intel Xeon)"}, {"method": "r²SCAN0", "program": "our DFT code", "values": {"volume": 12.79, "a": 2.953, "c": 13.547}, "vCPU_hours": 2.5, "longest_run": "Our DFT code, r²SCAN0 relaxation (8 atoms, 162 k-points, 5 steps): 3.0 min on 16 vCPUs (AMD EPYC)"}, {"method": "r²SCANh", "program": "our DFT code", "values": {"volume": 12.94, "a": 2.964, "c": 13.598}, "vCPU_hours": 1.4, "longest_run": "Our DFT code, r²SCANh single point, with its SCF unconverged (8 atoms, 162 k-points, spin-polarised): 80 s on 16 vCPUs (AMD EPYC)"}]}, "without_a_value": [{"methods": ["AFQMC on the volume, on r²SCAN in our DFT code"], "why": "Our set-up doesn't run it: As it's set up here, AFQMC walks closed shells at one k-point, so it takes only an insulator without moments, and this crystal isn't one."}]}